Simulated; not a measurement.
{"property": "migration barrier of a dopant or an impurity", "host": "Ir", "host_structure": "fcc", "guest": "Nb", "defect": "Nb on a site of Ir, paired with a vacancy of Ir", "definition": "The highest point of the lowest path that was found on which the guest can travel without end in at least one direction, counted from the defect's lowest form (a form is a relaxed local minimum). As for diffusion in equilibrium, the path needn't pass through that form, though a guest that starts there has to get out of it first. Only paths on which the vacancy stays within 3.9 Å of the guest's site count, so the path has any way that the vacancy needs round the guest as well as their exchange. It leaves out the energy to form the vacancy.", "method": "Plane-wave PAW DFT in our DFT code, on the host's r²SCAN lattice, with the supercell fixed and all atoms free. Forms were relaxed from many starts and joined by climbing-image elastic bands, in r²SCAN at 420 eV, in 108 sites with 2×2×2 k-points. In all it took 7 relaxations and 8 bands in r²SCAN. r²SCAN's barrier is from single points on the deciding structures, at 520 eV with 4×4×4 k-points. It has no spin polarisation. There is no zero-point, thermal, spin–orbit or added dispersion term.", "known_errors": "r²SCAN missed 10 measured activation energies of solutes in Cu and Al by 0.23 eV on average (at worst 0.56 too low). No other host was checked. The search can miss a lower form or path. A second one, with other random starts and twice the effort, moved 3 of 97 barriers by over 0.1 eV. VASP, on the same structures, came within 0.02 eV of 18 r²SCAN barriers of closed-shell defects in hosts with a gap, on average, and 0.11 at worst.", "migration_barrier_eV": {"r2SCAN": 2.61}, "r2SCAN_barrier_is_for_travel": "in all three dimensions", "highest_hop_in_which_the_guest_moves": {"top_over_the_lowest_form_eV": {"r2SCAN": 2.2}, "top_over_its_own_lower_end_in_r2SCAN_as_relaxed_eV": 2.13}, "diffusion_by_thermal_vacancies": {"about": "The activation energy is the formation energy, less the binding (positive if they attract), plus the migration barrier, all in r²SCAN.", "r2SCAN_vacancy_formation_eV": 1.58, "r2SCAN_binding_of_the_lowest_pair_eV": -0.12, "r2SCAN_activation_energy_eV": 4.31}, "directions": {"about": "These are r²SCAN's as relaxed, and those by extent count from form A. Directions and planes are in the conventional cell, and stand for their equivalents, which together may span more dimensions than one path does. All but the lowest had a lighter search, and so are upper bounds.", "r2SCAN_barriers_by_extent_of_travel_eV": {"in all three dimensions": 2.74}}, "path": {"about": "Structures and energies here are r²SCAN's as relaxed, before the final single points, and energies count from form A. A letter stands for all of a form's copies by symmetry, and a hop may be taken either way. Up to five of the lowest forms are listed, with those on the path. Other atoms than those named may lie well off their sites.", "forms": {"A": {"r2SCAN_energy_eV": 0.0, "is": "Nb on a site of Ir, with a site of Ir empty 2.7 Å from its own. Nearest to the guest are 11 Ir at 2.67 to 2.79 Å."}, "B": {"r2SCAN_energy_eV": 0.07, "is": "Nb on a site of Ir, with a site of Ir empty 3.8 Å from its own. Nearest to the guest are 12 Ir at 2.71 to 2.74 Å."}}, "hops": [{"hop": 1, "between": ["A", "B"], "largest_moves": "Ir by 2.7 Å", "r2SCAN_energies_along_it_eV": [0.0, 0.5, 2.1, 2.74, 2.33, 1.33, 0.56, 0.07], "is_the_highest": true}, {"hop": 2, "between": ["A", "A"], "largest_moves": "Nb by 2.5 Å", "r2SCAN_energies_along_it_eV": [0.0, 0.44, 1.58, 2.13, 1.5, 0.48, 0.0]}], "a_sequence_of_hops_that_repeats": [1, 1, 2], "at_the_highest_saddle": "Nearest to the guest are 12 Ir at 2.68 to 2.96 Å."}, "r2SCAN_as_relaxed_by_sites_in_the_supercell_eV": {"108": 2.74}, "structures": {"about": "The cells are the host's r²SCAN ones. The atoms are those within 4.5 Å of the guest, in Å from it, as r²SCAN relaxed them. The saddle needn't lie beside the lowest form.", "space_group": "Fm-3m (225)", "conventional_cell_ang": [[3.844, 0.0, 0.0], [0.0, 3.844, 0.0], [0.0, 0.0, 3.844]], "supercell_ang": [[0.0, 0.0, 11.533], [11.533, 0.0, 0.0], [0.0, 11.533, 0.0]], "lowest_form": ["Nb 0.00 0.00 0.00", "Ir 1.85 -0.05 -1.93", "Ir -0.05 1.85 -1.93", "Ir 1.85 -0.05 1.93", "Ir -0.05 1.85 1.93", "Ir -1.98 1.86 0.00", "Ir 1.86 -1.98 0.00", "Ir -0.07 -1.99 -1.92", "Ir -1.99 -0.07 -1.92", "Ir -0.07 -1.99 1.92", "Ir -1.99 -0.07 1.92", "Ir -1.97 -1.97 0.00", "Ir -0.05 3.74 0.00", "Ir 3.74 -0.05 0.00", "Ir -0.07 -0.07 3.84", "Ir -0.07 -0.07 -3.84", "Ir -3.92 -0.07 0.00", "Ir -0.07 -3.92 0.00"], "highest_saddle": ["Nb 0.00 0.00 0.00", "Ir 1.84 -0.08 1.94", "Ir 1.84 -0.08 -1.94", "Ir -1.91 1.90 0.00", "Ir 1.84 -2.00 0.00", "Ir -0.11 1.81 -2.05", "Ir -0.11 1.81 2.05", "Ir -2.00 -0.08 1.92", "Ir -2.00 -0.08 -1.92", "Ir -0.09 -2.01 1.91", "Ir -0.09 -2.01 -1.91", "Ir -2.00 -1.98 0.00", "Ir 0.94 2.80 0.00", "Ir 3.73 -0.07 0.00", "Ir -0.09 -0.10 3.86", "Ir -0.09 -0.10 -3.86", "Ir -3.92 -0.08 0.00", "Ir -0.09 -3.95 0.00"]}, "warnings_in_any_run_including_those_set_aside": {"cutoff_below_recommended": "The cutoff of 420 eV is below the recommended 500 eV."}, "run_times": ["a stretch of the search, which is many r²SCAN relaxations and elastic bands, in our DFT code, 2 runs (107 atoms): 1,759 to 6,668 s each on 16 vCPUs (AMD EPYC).", "r²SCAN single point, at the higher cutoff and on the finer mesh, in our DFT code, 4 runs (107 atoms): 456 to 582 s each on 16 vCPUs (AMD EPYC).", "r²SCAN relaxation and single point of a cell without the pair, in our DFT code, 3 runs (107 to 108 atoms): 458 to 623 s each on 16 vCPUs (AMD EPYC)."]}